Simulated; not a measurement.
{"formula": "MnPt2Zn", "space_group": "P4/mmm", "property": "Bader charges", "method": {"name": "r²SCAN, with Bader's analysis of the density", "program": "our DFT code", "known_error": "In our tests on over 100 crystals, our DFT code's and VASP's mean charges of an element differed by 0.01 e in the median, and by about 0.3 e at most, in perchlorates, where our DFT code's match a calculation with all the electrons."}, "notes": ["A Bader charge is not an oxidation state: in a salt it's usually smaller, and in an alloy it also counts how the atoms share the space.", "Our own script averages the atoms' charges, and gives any maximum of the density on a bond between two like atoms of a non-metal or metalloid to those atoms.", "Electrons between the atoms, as in an electride, count as an atom's unless the density has a maximum there.", "The values leave out spin–orbit coupling.", "The remaining notes are on the crystal's structure and ground state.", "r²SCAN can give a metal moments that are too large, or that the real one lacks, and can choose the wrong order."], "caution": "The crystal's structure or ground state is in some doubt; see the notes after the results.", "structure": {"cell": {"a": 4.042, "c": 3.554}, "sites": [["Mn", "1a", 0, 0, 0], ["Pt", "2e", 0, 0.5, 0.5], ["Zn", "1c", 0.5, 0.5, 0]], "relaxed_in": "r²SCAN", "starting_structure": "a calculated one from the Alexandria database"}, "values": {"mean_charges_e": {"Mn": 1.02, "Pt": -0.81, "Zn": 0.61}, "mean_basin_volumes_Å3": {"Mn": 9.9, "Pt": 18.8, "Zn": 10.5}}, "ground_state": {"method": "r²SCAN", "program": "our DFT code", "energy_above_hull_meV_per_atom": 23, "magnetic_order": "antiferromagnetic"}, "notes_on_the_results": {"notes": ["The remaining notes are on the crystal's structure and ground state.", "The crystal lies 23 meV per atom above another structure of this formula, one from the Materials Project in space group I4/mmm."]}, "run_times": {"this_property": ["Our DFT code, r²SCAN single point with Bader charges (8 atoms, 720 k-points, spin-polarised): 56 s on 4 vCPUs (AMD EPYC)."]}}